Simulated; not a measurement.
{"formula": "K2Na2Eu4Nb2O13", "space_group": "C2/c", "property": "Bader charges", "method": {"name": "r²SCAN, with Bader's analysis of the density", "program": "our DFT code", "known_error": "In our tests on over 100 crystals, our DFT code's and VASP's mean charges of an element differed by 0.01 e in the median, and by about 0.3 e at most, in perchlorates, where our DFT code's match a calculation with all the electrons."}, "notes": ["Sites are numbered by element in the order of the structure's list, and are given only where an element's atoms differ by 0.05 e or more.", "A Bader charge is not an oxidation state: in a salt it's usually smaller, and in an alloy it also counts how the atoms share the space.", "Our own script averages the atoms' charges, and gives any maximum of the density on a bond between two like atoms of a non-metal or metalloid to those atoms.", "The remaining notes are on the crystal's structure and ground state.", "r²SCAN puts Eu's filled 4f levels too high, which narrows the gap of a compound of divalent Eu or closes it, and its volume can be 5% too small. It also binds trivalent Eu too weakly, by about 0.6 eV for each Eu atom beyond its usual error, in our test against measurement.", "Beside the open 4f shell of trivalent Ce, Eu or Yb, the gap in r²SCAN usually opens at the 4f levels, and was 4 to 8 times too narrow in our tests on five oxides.", "r²SCAN can choose the wrong magnetic order, or give one to a crystal that really has none."], "caution": "The crystal's structure or ground state is in some doubt; see the notes after the results.", "structure": {"cell": {"a": 24.123, "b": 5.656, "c": 11.198, "beta": 116.62}, "sites": [["K", "8f", 0.2495, 0.0493, 0.1334], ["Na", "8f", 0.1584, 0.4648, 0.5234], ["Eu", "8f", 0.0627, 0.0414, 0.9486], ["Eu", "8f", 0.0627, 0.4663, 0.6744], ["Nb", "8f", 0.1513, 0.0318, 0.2824], ["O", "4e", 0, 0.7418, 0.25], ["O", "8f", 0.001, 0.2509, 0.4786], ["O", "8f", 0.1021, 0.23, 0.342], ["O", "8f", 0.1308, 0.1915, 0.6377], ["O", "8f", 0.1319, 0.2737, 0.1415], ["O", "8f", 0.1339, 0.2276, 0.8756], ["O", "8f", 0.2358, 0.0593, 0.3765]], "relaxed_in": "r²SCAN", "starting_structure": "a measured one from the Crystallography Open Database"}, "values": {"mean_charges_e": {"K": 0.85, "Na": 0.87, "Eu": 2.07, "Nb": 2.7, "O": -1.32}, "charges_of_unlike_sites_e": {"O1": -1.37, "O2": -1.34, "O3": -1.32, "O4": -1.31, "O5": -1.32, "O6": -1.32, "O7": -1.26}, "mean_basin_volumes_Å3": {"K": 19.2, "Na": 8.0, "Eu": 15.5, "Nb": 10.2, "O": 15.7}}, "ground_state": {"method": "r²SCAN", "program": "our DFT code", "energy_above_hull_meV_per_atom": 0, "magnetic_order": "ferromagnetic", "kind_of_order_is_decided_in_this_method": false}, "notes_on_the_results": {"notes": ["The remaining notes are on the crystal's structure and ground state.", "Its Eu has a moment of about 6 μB, which marks it as trivalent, or nearly so. The real trivalent ion has no moment in its ground state, since its orbital moment, which is left out here, cancels its spin. r²SCAN also puts its one empty majority-spin 4f level at or just above the Fermi level, which closes any real gap or makes it far too narrow.", "The magnetic order is undecided, since the lowest states are too close to rank with confidence."]}, "run_times": {"this_property": ["Our DFT code, r²SCAN single point with Bader charges (46 atoms, 64 k-points, spin-polarised): 3.9 min on 16 vCPUs (AMD EPYC)."]}}